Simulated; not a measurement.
{"formula": "Ag2AsO4", "space_group": "Fddd", "property": "electric field gradients and quadrupole couplings", "method": {"name": "r²SCAN", "program": "dft", "known_error": "In our tests on 74 crystals, none a known magnet or with a U, 83 quadrupole couplings lay typically 10% from the measured ones, but small ones can be far off, and in four salts with nearly degenerate d orbitals Fe's Mössbauer splittings were mostly 1.6 to 3 times too large."}, "notes": ["The gradients are for atoms at rest. Vzz is the tensor's principal value of largest size. A coupling is the size of eQVzz/h, for the isotope's tabulated quadrupole moment Q (Stone, IAEA, INDC(NDS)-0833, 2021).", "The gradients are those of the magnetic state, whose order, uneven filling of the orbitals or slight distortion can give a site a gradient or an asymmetry that the structure's symmetry forbids. Where it makes a site's atoms differ, the largest is given. An NQR line leaves out the hyperfine field of that order, which would split it.", "The remaining notes are on the crystal's structure and ground state.", "Without a U, r²SCAN can turn an insulating oxide or halide with moments into a metal.", "r²SCAN can give a metal moments that are too large, or that the real one lacks, and can choose the wrong order."], "caution": "Some of these results are doubtful; see the notes after them.", "structure": {"origin_choice": 2, "cell": {"a": 6.004, "b": 10.285, "c": 12.273}, "sites": [["Ag", "16f", 0.125, 0.4521, 0.125], ["As", "8a", 0.125, 0.125, 0.125], ["O", "32h", 0.0344, 0.2741, 0.4524]], "relaxed_in": "r²SCAN", "starting_structure": "a guess, made by putting other elements into another crystal's structure, and relaxing or resizing it with learned potentials"}, "values": {"sites": {"Ag": {"Vzz_1e21_V_per_m2": -3.26, "asymmetry": 0.52}, "As": {"Vzz_1e21_V_per_m2": -1.14, "asymmetry": 0.01, "Vzz_axis": "along b", "isotope": "75As", "quadrupole_coupling_size_MHz": 8.58, "highest_NQR_line_MHz": 4.29}, "O": {"Vzz_1e21_V_per_m2": 11.2, "asymmetry": 0.73, "isotope": "17O", "quadrupole_coupling_size_MHz": 6.94, "highest_NQR_line_MHz": 1.92}}}, "ground_state": {"method": "r²SCAN", "program": "dft", "energy_above_hull_meV_per_atom": 0, "magnetic_order": "ferromagnetic"}, "notes_on_the_results": {"notes": ["By Löwdin's projections, As's p orbital along the axis of Vzz holds 0.67 electrons, and the two across it 0.68 each on average. These counts move charge from anions to cations, so they compare only between sites with like neighbours, and to about 0.03 electron. In our tests an imbalance of under 0.2 electron followed the gradient poorly.", "At Ag and O, a coarser mesh of k-points may change the gradient by up to a quarter, or by 0.04 × 10²¹ V/m² where it is small."]}, "run_times": {"this_property": ["r²SCAN single point with electric field gradients, 2 runs (14 atoms, spin-polarised): 28 s (525 k-points) and 51 s (1,024 k-points) on 16 vCPUs (AMD EPYC).", "r²SCAN single point (14 atoms, 576 k-points, spin-polarised): 42 s on 16 vCPUs (AMD EPYC).", "Together these used 32 vCPU-minutes."]}}